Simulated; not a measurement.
{"material": "amorphous SiO₂/largely crystalline HfO₂ with an oxide layer of 75% Pm and 25% Sn", "family": "dipole layers between amorphous silica and largely crystalline hafnia", "design": {"dopant": "Sn", "codopant": "Pm", "share": 75}, "added_cations_1e14_per_cm2": {"Pm": 5.44, "Sn": 1.81}, "method": "Learned potentials made this structure. NEP89 quenched the two films, and PET-MAD relaxed them, and then, with every mass set to 25 u, melted the middle of the stack at 5000 K, held it at 3200 K for 4.5 ps, cooled it to 1400 K in 9 ps and then to 100 K, and relaxed it. r²SCAN in our DFT code at 500 eV (PAW, Γ point, dipole correction) then relaxed it for up to 12 steps, towards 0.12 eV/Å. Atoms tagged 0 stayed where the potentials put them, and those tagged 2 moved as one body. The undoped stacks' and crystalline oxides' values were calculated beforehand in our DFT code, with the same PAW files. A threshold shift is the vacuum step of a blank, which is the same stack with a layer of HfO₂, less this stack's. The learned potential is poor for open 4f shells, so it melted La in place of Pm, and only the DFT relaxation tells the two apart. There Pm is trivalent, with its 4f electrons held in the core, so their levels are left out of the gap.", "check_against_measurements": "This method missed its check: for six elements, differences between mean shifts were 0.32 V off, where 0.25 was allowed and predicting no change gives 0.44. That supports a large change's direction, and not its size. The other quantities are unchecked. No measured shift was compared for Pm. No measured shift was compared for Sn.", "limits": "There is no silicon channel, gate metal or fixed charge, and the layer was put at the interface by hand. The potentials have no explicit long-range electrostatics. PET-MAD's energies favour large dipoles more than r²SCAN's do, so it probably exaggerates differences between layers. The slab's free faces can set its gap. The melt's height is fixed by an assumed volume for each oxide, which the added thickness mostly repeats.", "note": "This is one small glass. Its step scatters from glass to glass by 0.6 to 1.2 V, depending on the layer, so only the mean of many is a prediction. A state's shares are as our DFT code divides it among the atoms, and another division would give other shares.", "caution": "Some of these results are doubtful; see the notes after them.", "zero_of_the_shifts": "The blank only adds HfO₂ to HfO₂, which should shift nothing, yet its vacuum step lies 0.26 ± 0.05 V from that of the stack with no layer, for an unknown cause. So the zero of these shifts is unsure by about that much, and those from the blank were mostly more negative than the measured ones.", "threshold_shift_of_all_cells_V": {"mean": -0.425, "standard_error": 0.08, "cells": 123, "mean_from_the_stack_with_no_layer": -0.168}, "r2SCAN": {"vacuum_step_hafnia_less_silica_eV": -1.584, "slab_gap_eV": 3.332, "highest_filled_state_shares": {"O": 0.95, "Si": 0.04, "Hf": 0.0, "Sn": 0.0, "Pm": 0.01}, "lowest_empty_state_shares": {"O": 0.59, "Si": 0.02, "Hf": 0.03, "Sn": 0.31, "Pm": 0.05}, "threshold_shift_V": -0.076, "largest_force_left_eV_per_angstrom": 0.194, "dopants": {"Pm": {"effective_coordination_number": 5.57, "oxygen_bond_angstrom": 2.391, "share_of_its_oxygens_on_Si": 0.57, "share_of_its_oxygens_on_Hf": 0.39}, "Sn": {"effective_coordination_number": 3.96, "oxygen_bond_angstrom": 1.969, "share_of_its_oxygens_on_Si": 0.38, "share_of_its_oxygens_on_Hf": 0.25}}, "Si_O_Si_bridges": 38, "oxygens_on_one_Si": 20, "O_O_bonds": 0}, "structure_from_the_learned_potentials": {"cell_angstrom": [10.5, 10.5, 29.0], "elements": "O O O O O O Si O O O O Si O Si O O O O O O Si Si O O O Si O O Si Si O O Si O O O Si Si O O O Si O Si O Si O O O O O Si Si Si O O Si Si O Si O Si O Si O O O Si O O O Si O Hf Hf O O Hf O Hf Hf O O Hf O O Hf O O O O O Hf Hf Hf O O O O O O Hf O Hf O O O Hf O Hf O Hf Hf Hf O O Hf O O O O O O Hf O O O O O O O O Hf O O O Hf Hf O O Hf Hf O O Sn O O O O O Sn Pm Pm Pm O O O Pm O O Pm O O Pm O", "tags": "011100101001001010101011100101000010110010110100011001110010010011011101122211221122222221111111222122221222111221111121211112221121122121222111111111111111111111111", "positions_angstrom": [[5.513, 0.102, 5.382], [9.711, 0.521, 9.636], [9.565, 3.675, 12.562], [6.268, 7.181, 10.2], [1.048, 9.253, 6.146], [4.401, 6.578, 8.271], [4.372, 3.712, 9.536], [0.268, 1.223, 5.341], [4.221, 0.219, 11.578], [9.171, 1.807, 7.327], [7.974, 6.078, 5.213], [5.651, 3.3, 19.334], [6.774, 4.021, 6.192], [9.333, 6.546, 7.955], [6.332, 1.224, 12.421], [2.059, 8.61, 8.46], [10.148, 8.559, 10.684], [5.366, 3.629, 8.273], [9.364, 6.42, 9.546], [2.837, 3.448, 8.833], [5.136, 7.676, 9.172], [8.251, 4.642, 5.992], [4.886, 2.453, 10.451], [8.362, 7.09, 11.977], [7.474, 3.525, 14.057], [6.03, 10.327, 8.396], [4.247, 4.987, 6.228], [6.262, 0.216, 9.938], [10.263, 1.562, 8.48], [2.422, 8.376, 10.013], [8.074, 7.434, 7.4], [4.642, 2.486, 5.974], [9.298, 1.867, 5.707], [9.106, 3.44, 5.27], [10.356, 0.317, 12.283], [2.879, 0.58, 5.881], [5.474, 1.123, 11.077], [9.647, 7.041, 11.006], [4.71, 0.629, 7.856], [7.489, 8.835, 5.286], [7.054, 2.981, 18.608], [4.408, 0.924, 6.266], [2.112, 6.996, 10.698], [2.594, 0.404, 11.664], [7.22, 0.104, 7.343], [0.209, 1.449, 16.219], [5.75, 8.758, 8.159], [9.016, 5.047, 7.381], [2.831, 7.26, 6.325], [2.17, 1.703, 10.808], [1.948, 9.643, 10.911], [1.318, 0.357, 6.262], [1.547, 7.996, 7.052], [1.722, 3.046, 10.004], [10.46, 2.388, 14.88], [1.516, 4.054, 11.29], [7.268, 7.373, 5.967], [4.265, 6.544, 6.649], [5.567, 8.371, 12.876], [5.257, 3.793, 6.66], [1.049, 0.831, 7.799], [8.017, 10.126, 16.355], [5.643, 7.14, 6.006], [7.098, 10.354, 5.731], [4.384, 4.947, 10.53], [4.075, 8.437, 10.131], [0.276, 7.023, 7.335], [9.722, 10.104, 10.989], [0.421, 4.741, 18.292], [0.297, 2.881, 9.249], [8.124, 0.929, 5.069], [0.369, 4.605, 12.33], [2.048, 2.028, 19.61], [0.423, 1.937, 23.5], [0.424, 7.192, 23.498], [5.676, 3.09, 23.922], [3.36, 5.338, 18.023], [7.395, 6.774, 16.568], [9.177, 8.342, 23.923], [9.174, 9.777, 22.394], [0.327, 0.78, 19.703], [9.064, 10.176, 20.306], [2.168, 8.34, 23.924], [7.423, 7.193, 23.503], [7.423, 0.688, 21.914], [3.923, 0.688, 21.912], [2.174, 4.526, 22.401], [5.674, 8.341, 23.931], [9.174, 5.899, 23.872], [5.558, 4.804, 20.059], [3.876, 10.358, 18.174], [1.557, 0.64, 15.811], [7.823, 6.39, 19.852], [2.262, 8.963, 18.449], [7.504, 0.903, 19.807], [8.67, 6.071, 15.214], [7.427, 3.414, 22.107], [3.923, 5.939, 21.916], [0.426, 5.931, 21.919], [0.314, 2.187, 17.681], [0.425, 3.405, 22.109], [3.923, 7.19, 23.503], [5.67, 0.65, 23.868], [2.172, 9.775, 22.393], [2.1, 8.148, 16.64], [0.423, 8.655, 22.1], [2.176, 5.898, 23.873], [5.675, 4.53, 22.397], [4.734, 2.124, 14.768], [5.597, 9.101, 18.215], [3.112, 8.089, 14.106], [5.673, 9.778, 22.399], [9.177, 4.528, 22.4], [9.095, 3.655, 18.293], [8.355, 8.56, 16.363], [9.137, 4.756, 20.283], [3.82, 1.048, 19.833], [5.79, 10.024, 20.128], [2.171, 3.087, 23.93], [8.791, 3.495, 16.406], [3.924, 3.413, 22.112], [6.81, 7.573, 18.635], [8.141, 5.54, 18.042], [3.67, 6.148, 19.757], [9.456, 7.363, 19.878], [9.172, 0.647, 23.867], [3.924, 8.661, 22.114], [0.423, 0.681, 21.915], [9.195, 2.061, 19.625], [4.159, 7.844, 18.835], [7.422, 5.94, 21.919], [4.153, 4.905, 13.947], [9.302, 4.298, 14.694], [9.174, 3.089, 23.927], [5.672, 5.899, 23.871], [1.895, 7.315, 19.648], [7.424, 1.944, 23.496], [0.398, 6.006, 19.86], [7.423, 8.662, 22.112], [2.172, 0.645, 23.865], [3.922, 1.94, 23.497], [2.191, 3.611, 18.204], [2.273, 10.09, 20.303], [0.095, 6.123, 11.89], [6.991, 8.386, 11.6], [0.569, 9.954, 18.316], [2.182, 4.775, 20.288], [2.463, 0.44, 13.279], [5.927, 5.395, 16.044], [0.903, 4.738, 13.872], [5.668, 3.864, 14.759], [4.962, 10.26, 14.151], [8.484, 1.411, 13.324], [2.384, 2.779, 14.29], [9.433, 0.418, 16.149], [4.24, 2.865, 18.628], [7.162, 0.092, 15.042], [3.851, 6.484, 12.093], [2.427, 3.539, 16.304], [7.237, 0.017, 17.806], [1.27, 9.154, 14.688], [5.572, 8.223, 16.347], [5.679, 2.05, 20.404], [3.762, 6.6, 15.937], [8.163, 9.969, 11.553]]}, "structure_after_r2SCAN": {"cell_angstrom": [10.5, 10.5, 29.0], "elements": "O O O O O O Si O O O O Si O Si O O O O O O Si Si O O O Si O O Si Si O O Si O O O Si Si O O O Si O Si O Si O O O O O Si Si Si O O Si Si O Si O Si O Si O O O Si O O O Si O Hf Hf O O Hf O Hf Hf O O Hf O O Hf O O O O O Hf Hf Hf O O O O O O Hf O Hf O O O Hf O Hf O Hf Hf Hf O O Hf O O O O O O Hf O O O O O O O O Hf O O O Hf Hf O O Hf Hf O O Sn O O O O O Sn Pm Pm Pm O O O Pm O O Pm O O Pm O", "tags": "011100101001001010101011100101000010110010110100011001110010010011011101122211221122222221111111222122221222111221111121211112221121122121222111111111111111111111111", "positions_angstrom": [[5.513, 0.102, 5.382], [9.75, 0.574, 9.706], [9.475, 3.616, 12.321], [6.262, 7.238, 10.234], [1.048, 9.253, 6.146], [4.401, 6.578, 8.271], [4.358, 3.772, 9.527], [0.268, 1.223, 5.341], [4.223, 0.216, 11.427], [9.171, 1.807, 7.327], [7.974, 6.078, 5.213], [5.455, 3.548, 19.044], [6.774, 4.021, 6.192], [9.333, 6.546, 7.955], [6.28, 1.284, 12.355], [2.059, 8.61, 8.46], [10.101, 8.572, 10.642], [5.366, 3.629, 8.273], [9.275, 6.439, 9.54], [2.837, 3.448, 8.833], [5.132, 7.677, 9.179], [8.251, 4.642, 5.992], [4.852, 2.511, 10.444], [8.326, 7.2, 12.015], [7.32, 3.719, 13.77], [6.03, 10.327, 8.396], [4.247, 4.987, 6.228], [6.3, 0.277, 9.904], [10.263, 1.562, 8.48], [2.388, 8.371, 10.011], [8.074, 7.434, 7.4], [4.642, 2.486, 5.974], [9.298, 1.867, 5.707], [9.106, 3.44, 5.27], [10.335, 0.19, 12.402], [2.879, 0.58, 5.881], [5.459, 1.172, 11.002], [9.564, 7.072, 10.988], [4.71, 0.629, 7.856], [7.489, 8.835, 5.286], [6.849, 3.192, 18.318], [4.408, 0.924, 6.266], [2.042, 7.005, 10.694], [2.623, 0.429, 11.562], [7.22, 0.104, 7.343], [0.058, 1.506, 15.994], [5.75, 8.758, 8.159], [9.016, 5.047, 7.381], [2.831, 7.26, 6.325], [2.107, 1.702, 10.742], [1.918, 9.652, 10.902], [1.318, 0.357, 6.262], [1.547, 7.996, 7.052], [1.702, 3.06, 9.946], [10.23, 2.414, 14.656], [1.492, 4.058, 11.223], [7.268, 7.373, 5.967], [4.265, 6.544, 6.649], [5.503, 8.463, 12.894], [5.257, 3.793, 6.66], [1.049, 0.831, 7.799], [7.868, 10.322, 16.072], [5.643, 7.14, 6.006], [7.098, 10.354, 5.731], [4.359, 5.013, 10.501], [4.043, 8.407, 10.134], [0.276, 7.023, 7.335], [9.716, 10.102, 11.026], [0.198, 4.954, 17.997], [0.281, 2.918, 9.185], [8.124, 0.929, 5.069], [0.282, 4.571, 12.182], [1.833, 2.298, 19.33], [0.197, 2.219, 23.17], [0.197, 7.474, 23.169], [5.45, 3.372, 23.592], [3.16, 5.606, 17.657], [7.403, 6.817, 16.22], [8.951, 8.623, 23.593], [8.948, 10.059, 22.065], [0.119, 1.007, 19.39], [8.839, 10.421, 19.986], [1.942, 8.621, 23.595], [7.197, 7.475, 23.174], [7.197, 0.97, 21.584], [3.696, 0.969, 21.582], [1.947, 4.808, 22.072], [5.448, 8.623, 23.601], [8.948, 6.181, 23.542], [5.376, 5.071, 19.73], [3.661, 10.636, 17.884], [1.466, 0.821, 15.585], [7.545, 6.615, 19.491], [2.062, 9.232, 18.09], [7.285, 1.156, 19.499], [8.789, 6.173, 15.026], [7.201, 3.696, 21.777], [3.697, 6.221, 21.587], [0.2, 6.212, 21.589], [0.037, 2.294, 17.436], [0.199, 3.686, 21.78], [3.697, 7.472, 23.173], [5.444, 0.932, 23.539], [1.946, 10.057, 22.064], [1.886, 8.395, 16.3], [0.197, 8.936, 21.77], [1.95, 6.179, 23.543], [5.449, 4.812, 22.068], [4.563, 2.346, 14.549], [5.386, 9.373, 17.853], [2.84, 7.998, 13.756], [5.447, 10.06, 22.069], [8.951, 4.81, 22.071], [8.924, 3.817, 18.029], [7.911, 8.724, 15.954], [8.907, 5.022, 19.972], [3.607, 1.313, 19.516], [5.57, 10.291, 19.789], [1.945, 3.368, 23.6], [8.546, 3.6, 16.156], [3.698, 3.695, 21.783], [6.52, 7.709, 18.153], [7.975, 5.689, 17.752], [3.437, 6.421, 19.395], [9.17, 7.601, 19.493], [8.946, 0.929, 23.537], [3.698, 8.943, 21.784], [0.197, 0.962, 21.585], [8.981, 2.312, 19.417], [3.955, 8.106, 18.485], [7.196, 6.222, 21.589], [3.925, 5.058, 13.792], [9.177, 4.335, 14.471], [8.948, 3.371, 23.597], [5.445, 6.181, 23.542], [1.663, 7.567, 19.261], [7.198, 2.226, 23.166], [0.146, 6.282, 19.526], [7.196, 8.943, 21.782], [1.946, 0.927, 23.536], [3.696, 2.222, 23.168], [2.0, 3.874, 17.95], [2.053, 10.353, 19.98], [-0.01, 6.093, 11.812], [6.933, 8.473, 11.634], [0.343, 10.15, 18.034], [1.959, 5.067, 19.964], [2.526, 0.533, 13.179], [5.805, 5.76, 15.601], [0.759, 4.66, 13.733], [5.512, 4.068, 14.474], [4.95, 10.474, 14.044], [8.41, 1.526, 13.112], [2.253, 2.829, 14.149], [9.402, 0.34, 15.884], [4.041, 3.139, 18.342], [7.094, 0.467, 14.797], [3.802, 6.597, 12.025], [2.17, 3.593, 16.104], [7.105, 0.224, 17.51], [1.199, 9.403, 14.31], [4.971, 8.972, 15.911], [5.461, 2.324, 20.133], [3.609, 7.0, 15.642], [8.137, 10.042, 11.543]]}, "notes_on_the_results": {"known_limit": "Where our DFT code holds a lanthanide's 4f shell in the core, it uses pslibrary's PAW files with an added f projector. That projector was set by agreement with VASP, so a repeat in VASP isn't wholly independent. "}, "run_times": ["melt and quench of 2 cells with the learned potential PET-MAD, 64 runs (165 atoms): 2,199 to 6,314 s each on 4 vCPUs (AMD EPYC, Intel Xeon).", "r²SCAN relaxation in our DFT code, 126 runs (165 atoms): 157 to 1,215 s each on 16 vCPUs (AMD EPYC, Intel Xeon).", "HSE06 single point in our DFT code, 4 runs (165 atoms): 413 to 1,012 s each on 16 vCPUs (AMD EPYC, Intel Xeon)."]}